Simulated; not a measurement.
{"fragment": "N2", "formula": "N2", "covered_by": "Si*, 18 in the cell, or 15.4 a nm²", "face": "CoSi(100)", "about": "Part of a network of reactions for the thermal atomic layer deposition of CoSi on itself. The slab was cut from the crystal at rev-vdW-DF2's lattice (a = 4.419 Å), and is 7.5 Å thick, with its lowest 50% of atoms held and Co and Si outermost. In rev-vdW-DF2 it had the lowest surface energy, by only 1 to 3%, of 29 endings of 6 low-index faces that aren't polar, each in its smallest cell, at chemical potentials midway between those of the film's equilibria with its two neighbouring solids. In rev-vdW-DF2's tests of this slab with Cl, CO and an adatom, a finer k-mesh than the energies' moved an energy of adsorption by up to 0.008 eV (0.5%), a wider cell (where the site was the same) by 0.005 eV (0.3%), and more held layers by 0.01 eV (0.7%), where the percentages are of those energies' mean size. The clean slab has no moment in rev-vdW-DF2, but r²SCAN+rVV10 has a magnetic state that is 20 meV an atom lower, which isn't used.", "method": "Plane-wave PAW DFT in our DFT code. rev-vdW-DF2 made the structures and vibrations, from starts that learned potentials proposed, and r²SCAN+rVV10, optB88-vdW and RPBE are single points on those structures. optB88-vdW is close kin to rev-vdW-DF2, so their agreement shows little. RPBE has no dispersion, so it binds large fragments too weakly, to the slab and to each other. A star marks what is adsorbed. Energies are electronic, with no zero-point energy unless they say so. PET-MAD ran with D3 dispersion. The slab is Co48Si48, with its lowest 48 atoms held, in a cell of 1.17 nm² by 27.5 Å, with a dipole correction. Its k-mesh is 2×2 shifted for structures and 3×3 for energies, which are extrapolated from a Gaussian smearing of 0.2 eV. Each energy had a search for lower electronic states. rev-vdW-DF2's also tested for a magnet, and the other methods have spin only where it found one. In a bond or a structure the slab's atoms are marked (s) and the layer's (l), and z is from the slab's highest atom under the layer alone. Atoms count as bonded within 1.22 times the sum of their covalent radii plus 0.1 Å, and hollows of different stacking aren't told apart. Wavenumbers are with the slab held still, so by the reduced mass the stretch of a bond to one of its atoms is too low, by up to about half where that atom is much the lighter. The layer is held still too, so the stretch of a heavy atom's bond to one of its light atoms can be several times too low. The layer serves as the surface. Its atoms stay near their places in the lowest arrangement found in which all touch the slab, and none of the slab's moves by over about 1.8 Å. Each energy is taken against that layer alone. Whatever the equation names is added to the whole layer. Whether such a layer would form, or last at a process's temperature, isn't tested here.", "the_layer_alone_in_rev-vdW-DF2": {"copies_by_their_bonds": {"Si to 1 Co and 1 Si": 10, "Si to 1 Co and 2 Si": 2, "Si to 2 Co and 2 Si": 2, "Si to 2 Co and 3 Si": 2, "Si to 2 Co and 1 Si": 1, "Si to 1 Co": 1}, "contacts_of_bonding_length_between_copies": {"Si–Si": 27}}, "known_errors": ["Against 9 binding energies of H, O and small molecules on Ru, Rh and Ir, derived from measurements, the mean absolute error was 0.33 eV (29% of the mean size) in rev-vdW-DF2, 0.49 (43%) in r²SCAN+rVV10, 0.33 (29%) in optB88-vdW and 0.29 (25%) in RPBE. In rev-vdW-DF2, all of them were too strong. RPBE's error is mostly that of NH₃ and two alkanes, which it binds too weakly or not at all. In rev-vdW-DF2, 7 differences between them of over 0.2 eV (0.61 on average) were 25% off, and 100% had the right sign. So rev-vdW-DF2 missed our pass mark (0.2 eV and 25%, with differences under 50% off and 85% right in sign). Trends between faces are barely tested. No measured case had a halogen, a precursor or a large ligand, or was on Mo or a compound.", "That check is of clean faces. Among spectators only two values were checked, water's binding among O on Ru and CO's barrier to burning among O on Rh (with 0.44 of a layer, against the measured 0.5), and the mean absolute error was 0.18 eV (20% of the mean size) in rev-vdW-DF2, 0.33 (37%) in r²SCAN+rVV10, 0.18 (21%) in optB88-vdW and 0.27 (30%) in RPBE. These are too few for a pass.", "A lower arrangement may exist. A fragment that is no step's reactant has seldom had such a start.", "Of 161 random states and tops on covered faces, a search twice as long from another seed found one lower by over 0.1 eV for 29 (18%), by 1.12 eV at most, and only a higher one for 25. It found one for 1 of the 2 that had none.", "In 14 random cases with no spin in the narrower cells, VASP's r²SCAN+rVV10 gave the saddles' heights over their two ends within 0.008 eV of this program's on average (1.0% of their mean size), and 0.04 eV at worst."], "search": "The learned potential PET-MAD relaxed 40 starts, and then 16 changes to the lowest. Another learned potential relaxed the lowest again, with more starts. DFT relaxed 5 of the proposed structures.", "reaction": "N2(g) → N2*", "its_energy_eV": {"covered": {"rev-vdW-DF2": -0.13, "r²SCAN+rVV10": -0.14, "optB88-vdW": -0.17, "RPBE": 0.07, "range": "0.24 eV, 188% of their mean size (0.04 eV without RPBE)", "signs": "differ, but only by RPBE's"}, "clean": {"rev-vdW-DF2": -1.0, "r²SCAN+rVV10": -1.11, "optB88-vdW": -0.99, "RPBE": -0.6}}, "rise_from_the_clean_face_eV": {"rev-vdW-DF2": 0.87, "r²SCAN+rVV10": 0.97, "optB88-vdW": 0.82, "RPBE": 0.66, "range": "0.31 eV, 37% of their mean size (0.15 eV without RPBE)", "signs": "agree"}, "in_rev-vdW-DF2": {"bonded": "no bond to the slab", "bonded_on_the_clean_face": "N to 1 Co", "bonds_to_the_slab_Å": "none, and the nearest contact is 3.70 Å", "own_bonds_Å": {"N1–N2": 1.1}, "bader_charge_e": -0.03, "bader_charges_e": {"N1": -0.02, "N2": -0.01}, "work_function_eV": {"the_layer_alone": 4.58, "with_it": 4.58}, "wavenumbers_cm-1": "14 27 37 54 66 2337", "structure_Å": "N1 0.00 0.00 4.93; N2 -0.53 0.94 5.15"}, "notes": ["N2* is bound differently on the clean face (N to 1 Co), so the two faces' values are of unlike states."], "run_times": ["a search for a fragment's layers with the learned potential PET-MAD (120 atoms): 4,148 s on 16 vCPUs (AMD EPYC).", "anneals by molecular dynamics, and relaxations with a learned potential, and not DFT (114 atoms): 152 s on one shared H100.", "relaxations with a learned potential, and not DFT, 2 runs (114 to 116 atoms): 2 to 7 s each on one shared H100.", "rev-vdW-DF2 relaxation of a slab in our DFT code, 9 runs (114 to 116 atoms): 94 to 1,020 s each on 16 vCPUs (AMD EPYC, Intel Xeon).", "rev-vdW-DF2 single point on a slab in our DFT code, with a search for lower electronic states, 4 runs (114 to 116 atoms): 37 to 1,071 s each on 16 vCPUs (AMD EPYC, Intel Xeon).", "a search for a fragment's poses with the learned potential PET-MAD (116 atoms): 430 s on 16 vCPUs (Intel Xeon).", "r²SCAN+rVV10 single point on a slab in our DFT code, with a search for lower electronic states, 2 runs (114 to 116 atoms): 432 to 434 s each on 16 vCPUs (Intel Xeon).", "optB88-vdW single point on a slab in our DFT code, with a search for lower electronic states, 2 runs (114 to 116 atoms): 154 to 168 s each on 16 vCPUs (Intel Xeon).", "RPBE single point on a slab in our DFT code, with a search for lower electronic states, 2 runs (114 to 116 atoms): 49 to 114 s each on 16 vCPUs (AMD EPYC, Intel Xeon).", "rev-vdW-DF2 force constants of an adsorbate by finite differences in our DFT code (116 atoms): 214 s on 16 vCPUs (AMD EPYC)."]}